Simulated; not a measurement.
{"formula": "BaV4O9", "space_group": "P2/c", "property": "relaxed structure and formation energy", "method": {"name": "r²SCAN+U (U = 1 eV on V)", "program": "dft", "known_error": "On oxides and halides with a U in our tests, it missed measured formation enthalpies by 0.03 eV per atom and volumes by 1% on average. Its competing phases and elements may have used any of our builds. Put on one zero, their energies agreed within 0.13 meV per atom in nine of ten, but about one magnetic run in fifty ended in another state."}, "notes": ["The hull is built from a list of measured and predicted phases of these elements, in the same method. Most of those were relaxed by a learned potential and then loosely by DFT, which in a few left the potential's cell as it was.", "The energies of the metals with a U, and of O₂, F₂ and Cl₂, each have a shift that is fitted to measured formation enthalpies.", "A label such as V1 counts that element's sites, in the structure's order.", "The formation energy is relative to bcc Ba, V's fitted energy and O₂'s fitted energy.", "Its gap is called direct or indirect in the zone of the magnetic cell, which is twice as large as the crystal's primitive cell and folds its bands.", "In our tests on six oxides and oxyhalides of Ti or V with one d electron, the gap in r²SCAN with a U was 0.1 to 0.7 eV too narrow in three, but about 0.8 too wide in the three whose measured gaps are only 0.1 to 0.2 eV.", "r²SCAN+U can choose the wrong magnetic order, or give one to a crystal that really has none.", "A U can give moments to a compound with one d electron that really has none, as it does the metal SrVO₃, and VO₂, whose ions really pair."], "caution": "Some of these results are doubtful; see the notes after them.", "values": {"formation_energy_eV_per_atom": -2.671, "energy_above_hull_meV_per_atom": 7, "band_gap_eV": 1.14, "gap_is_direct": true, "least_direct_gap_eV": 1.14, "density_g_per_cm3": 4.79, "volume_Å3_per_atom": 12.02, "magnetic_order": "antiferromagnetic", "kind_of_order_is_decided_in_this_method": true, "net_moment_μB_per_formula_unit": 0.0, "dimensions_of_bonding": 3, "is_polar": false, "nearest_neighbours_Å": {"V–O": 1.62, "Ba–O": 2.74}, "neighbours": {"Ba": "12 O at 2.74 to 3.28 Å [2 more O at 3.67 Å]", "V1": "6 O (1 at 1.62, 4 at 1.94 to 2.02 and 1 at 2.34 Å) [VO₆ octahedron, uneven bonds, angles 74 to 110°]", "V2": "6 O at 1.74 to 2.05 Å [VO₆ octahedron, uneven bonds, angles 81 to 102°]", "O1": "4 V at 2.02 Å", "O2": "1 V at 1.62 Å and 2 Ba at 2.74 and 3.02 Å", "O3": "2 V at 1.74 and 1.94 Å (110° apart) and 2 Ba at 3.04 and 3.07 Å", "O4": "3 V (1 at 1.92, 1 at 1.96 and 1 at 2.05 Å) and 1 Ba at 2.88 Å", "O5": "4 V (2 at 1.97, 1 at 2.02 and 1 at 2.34 Å) and 1 Ba at 3.28 Å"}, "shortest_distances_of_other_pairs_Å": {"V–V": 2.87, "Ba–V": 3.57}, "lowest_mixture_of_other_formulas": [{"formula": "V5O9", "space_group": "P1", "share_of_atoms": 0.5, "formation_energy_eV_per_atom": -2.499, "structure_is_from": "the Materials Project"}, {"formula": "Ba2V3O9", "space_group": "Cc", "share_of_atoms": 0.5, "formation_energy_eV_per_atom": -2.856, "structure_is_by_analogy": true}], "energy_above_that_mixture_meV_per_atom": 7}, "measured": ["Measured at 293 K: a = 7.640 Å, b = 4.945 Å, c = 9.360 Å and β = 111.43° (Reeswinkel et al., Acta Crystallographica B, 2007; COD 2102777). The relaxed volume is 2.2% larger. In the measured cell, the relaxed fractional coordinates put every atom within 0.07 Å of its measured place.", "Measured: volume 11.75 Å³/atom (293 K, diffraction).", "Measured: volume 11.67 Å³/atom (150 K, diffraction).", "Measured: volume 11.73 Å³/atom (250 K, diffraction)."], "structure": {"cell": {"a": 7.77, "b": 4.975, "c": 9.344, "beta": 111.35}, "sites": [["Ba", "2e", 0, 0.1721, 0.25], ["V", "4g", 0.3082, 0.2621, 0.6537], ["V", "4g", 0.4315, 0.2489, 0.0495], ["O", "2f", 0.5, 0.4522, 0.25], ["O", "4g", 0.1091, 0.3614, 0.6531], ["O", "4g", 0.2375, 0.0854, 0.0571], ["O", "4g", 0.3321, 0.407, 0.4664], ["O", "4g", 0.418, 0.0805, 0.8545]], "relaxed_in": "r²SCAN+U (U = 1 eV on V)", "before_relaxation": {"source": "a measured one from the Crystallography Open Database", "space_group": "P2/c", "cell": {"a": 7.64, "b": 4.945, "c": 9.36, "beta": 111.43}, "sites": [["Ba", "2e", 0, 0.1604, 0.25], ["V", "4g", 0.3107, 0.2719, 0.6504], ["V", "4g", 0.4269, 0.249, 0.0495], ["O", "2f", 0.5, 0.4412, 0.25], ["O", "4g", 0.1083, 0.3665, 0.6514], ["O", "4g", 0.23, 0.0851, 0.0533], ["O", "4g", 0.3264, 0.4087, 0.4598], ["O", "4g", 0.4193, 0.0847, 0.8545]]}}, "notes_on_the_results": {"notes": ["DFT reaches this structure both by itself and after a learned potential has taken the relaxation's first steps. No distortion of lower symmetry was looked for, except any that an order of spins or orbitals brings, so the crystal may be unstable against one.", "Through its 12 O, Ba shares faces with 2 V, edges with 4 Ba and 6 V, and corners with 8 V. Through its 6 O, V1 shares faces with 1 Ba and 1 V, edges with 1 Ba and 3 V, and corners with 2 Ba and 3 V (V–O–V 123 to 141°). Through its 6 O, V2 shares edges with 2 Ba and 5 V, and corners with 2 Ba and 4 V (V–O–V 120 to 141°).", "The Ba₂V₃O₉ in the mixture lies 5 meV per atom below a measured form, which is in space group P2_1 (COD 2002782).", "Learned potentials relaxed some other structures of this formula and put them higher, and DFT didn't calculate them, so one may still be lower. The nearest is in space group P4/n, and is estimated to lie about 45 meV per atom higher.", "The relaxed crystal is itself among the listed phases, one from the Materials Project, and the Materials Project or the COD lists a sample in its space group.", "Occupations of the d shells' natural orbitals, out of 1 for each spin, with U = 1 eV on V: V1, majority 0.94, 0.37, 0.30, 0.28, 0.26 and minority 0.33, 0.26, 0.24, 0.23, 0.10; V2, majority 0.97, 0.36, 0.31, 0.28, 0.21 and minority 0.32, 0.27, 0.19, 0.17, 0.10.", "The electrons with a U may settle in several states, and this is the lowest that a search found in this cell."]}, "run_times": {"relaxation_and_ground_state": ["The learned potential PET-OMat, first guess at the structure, which DFT may not use (28 atoms): 10 s on 4 vCPUs (AMD EPYC).", "r²SCAN+U single point, 78 runs: from 8 s (28 atoms, 60 k-points, light settings) to 62 s (56 atoms, 64 k-points, spin-polarised) on 16 vCPUs, summing to 36 min.", "r²SCAN+U single point, 3 runs (28 atoms, spin-polarised): from 14 s (32 k-points) to 37 s (36 k-points) on 4 vCPUs, summing to 70 s.", "r²SCAN+U single point, 3 runs (28 atoms, 128 k-points, spin-polarised): 4 to 6 s each on one H100 GPU, summing to 14 s.", "r²SCAN+U search for the lowest filling of the orbitals, 2 runs (28 atoms, 9 k-points, spin-polarised, light settings): 29 to 71 s each on 4 vCPUs.", "r²SCAN+U search for the lowest filling of the orbitals (56 atoms, 6 k-points, spin-polarised, light settings): 27 s on 16 vCPUs (AMD EPYC).", "r²SCAN+U relaxation, 2 runs (28 atoms, spin-polarised): 99 s (48 k-points, 8 steps) and 1.8 min (36 k-points, 9 steps) on 4 vCPUs (Intel Xeon).", "r²SCAN+U relaxation, 4 runs (spin-polarised): from 40 s (28 atoms, 36 k-points, 8 steps) to 74 s (56 atoms, 18 k-points, 7 steps) on 16 vCPUs, summing to 3.8 min.", "r²SCAN+U relaxation, 4 runs (spin-polarised): from 5 s (28 atoms, 60 k-points, 6 steps) to 6 s (28 atoms, 36 k-points, 7 steps) on one H100 GPU, summing to 22 s.", "r²SCAN+U single point with band energies, 2 runs (56 atoms, 64 k-points, spin-polarised): 1.9 min (bands at 23 k-points) and 2.5 min (bands at 68 k-points) on 16 vCPUs (AMD EPYC).", "Together these used 12 vCPU-hours and 36 s of an H100."]}}